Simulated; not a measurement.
{"formula": "CaLaRh4Sn2", "space_group": "P-6m2", "property": "relaxed structure and formation energy", "method": {"name": "r²SCAN", "program": "dft", "known_error": "On alloys and other crystals with few anions or none in our tests, it missed measured formation enthalpies by 0.05 eV per atom and volumes by 1.5% on average. Its competing phases and elements may have used any of our builds. Put on one zero, their energies agreed within 0.13 meV per atom in nine of ten, but about one magnetic run in fifty ended in another state."}, "notes": ["A learned potential took the relaxation's first steps, and DFT finished it. No distortion of lower symmetry was looked for, except any that an order of spins or orbitals brings, so the crystal may be unstable against one.", "The values with spin–orbit coupling rest on a further run, with no atom moved. All the others leave it out.", "The hull is built from a list of measured and predicted phases of these elements, in the same method. Most of those were relaxed by a learned potential and then loosely by DFT, which in a few left the potential's cell as it was.", "In our tests the cohesive energies of 22 transition metals missed by 0.4 eV per atom on average, and a compound carries its elements' errors in proportion.", "The states at the Fermi level are averaged over about 0.1 eV.", "A label such as Rh1 counts that element's sites, in the structure's order.", "Our list of phases has no other structure of this formula, so none was compared.", "r²SCAN puts grey tin, the reference for Sn, about 0.1 eV per atom too far below white tin, the metal (against the real difference in Mehl et al., arXiv:2010.07168). So a metal's formation energy can be about 0.1 eV too high for each Sn atom, as our fit to measured intermetallics also finds, with a wide scatter. That changes its energy above the hull only where elemental Sn is a competing phase."], "values": {"formation_energy_eV_per_atom": -0.645, "energy_above_hull_meV_per_atom": 71, "cohesive_energy_eV_per_atom": 4.93, "band_gap_eV": 0.0, "states_at_fermi_level_per_eV_per_atom": 0.57, "unenhanced_sommerfeld_coefficient_mJ_per_K2_per_mol_of_atoms": 1.35, "density_g_per_cm3": 8.37, "volume_Å3_per_atom": 20.53, "magnetic_order": "none", "formation_energy_with_spin_orbit_eV_per_atom": -0.643, "band_gap_with_spin_orbit_eV": 0.0, "states_at_fermi_level_with_spin_orbit_per_eV_per_atom": 0.58, "dimensions_of_bonding": 3, "is_polar": false, "nearest_neighbours_Å": {"Rh–Sn": 2.65, "La–Rh": 3.0, "Ca–Rh": 3.04}, "neighbours": {"Ca": "8 Rh (2 at 3.04 and 6 at 3.10 Å) and 6 Sn at 3.44 Å", "La": "8 Rh (2 at 3.00 and 6 at 3.08 Å) and 6 Sn at 3.56 Å", "Rh1": "3 Sn at 2.71 Å, 4 Rh (3 at 2.92 and 1 at 3.33 Å), 1 Ca at 3.04 Å and 3 La at 3.08 Å", "Rh2": "3 Sn at 2.65 Å, 4 Rh (3 at 2.92 and 1 at 3.41 Å), 1 La at 3.00 Å and 3 Ca at 3.10 Å", "Sn": "6 Rh (3 at 2.65 and 3 at 2.71 Å), 3 Ca at 3.44 Å and 3 La at 3.56 Å [distorted icosahedron]"}, "lowest_mixture_of_other_formulas": [{"formula": "LaRh3Sn2", "space_group": "P6mm", "share_of_atoms": 0.5, "formation_energy_eV_per_atom": -0.762, "structure_is_by_analogy": true}, {"formula": "CaLaRh4", "space_group": "F-43m", "share_of_atoms": 0.25, "formation_energy_eV_per_atom": -0.591, "structure_is_from": "Alexandria"}, {"formula": "CaRhSn", "space_group": "Pnma", "share_of_atoms": 0.25, "formation_energy_eV_per_atom": -0.751, "structure_is_from": "OQMD"}], "energy_above_that_mixture_meV_per_atom": 71}, "structure": {"cell": {"a": 4.49, "c": 9.407}, "sites": [["Ca", "1a", 0, 0, 0], ["La", "1d", "1/3", "2/3", 0.5], ["Rh", "2g", 0, 0, 0.3231], ["Rh", "2h", "1/3", "2/3", 0.181], ["Sn", "2i", "2/3", "1/3", 0.2405]], "relaxed_in": "r²SCAN", "before_relaxation": {"source": "a calculated one from the Open Quantum Materials Database", "space_group": "P-6m2", "cell": {"a": 4.535, "c": 9.305}, "sites": [["Ca", "1a", 0, 0, 0], ["La", "1d", "1/3", "2/3", 0.5], ["Rh", "2g", 0, 0, 0.3266], ["Rh", "2h", "1/3", "2/3", 0.1754], ["Sn", "2i", "2/3", "1/3", 0.2394]]}}, "notes_on_the_results": {"notes": ["The formation energy is relative to fcc Ca, double hcp La, fcc Rh and grey Sn.", "No lower state came from starting with parallel spins."]}, "run_times": {"relaxation_and_ground_state": ["The learned potential PET-MAD, first guess at the structure, which DFT may not use (8 atoms): 9 s on 4 vCPUs (AMD EPYC).", "r²SCAN single point, 5 runs (8 atoms): from 10 s (256 k-points, light settings) to 25 s (726 k-points) on 4 vCPUs (AMD EPYC), summing to 86 s.", "r²SCAN relaxation (8 atoms, 324 k-points, 6 steps): 37 s on 4 vCPUs (AMD EPYC).", "r²SCAN single point with band energies (8 atoms, 405 k-points, bands at 128 k-points): 29 s on 4 vCPUs (AMD EPYC).", "r²SCAN single point with density of states (8 atoms, 147 k-points, 1,176-point k-mesh for the density of states): 24 s on 4 vCPUs (AMD EPYC).", "r²SCAN+SOC single point with density of states (8 atoms, 147 k-points, 1,176-point k-mesh for the density of states): 30 s on 16 vCPUs (AMD EPYC).", "Together these used 20 vCPU-minutes."]}}